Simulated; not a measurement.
{"formula": "MnTiGeO6", "space_group": "P4_2nm", "property": "electric field gradients and quadrupole couplings", "method": {"name": "r²SCAN+U (U = 1.7 eV on Mn and 1.4 eV on Ti)", "program": "dft", "known_error": "In our tests on 74 crystals, none a known magnet or with a U, 83 quadrupole couplings lay typically 10% from the measured ones, but small ones can be far off, and in four salts with nearly degenerate d orbitals Fe's Mössbauer splittings were mostly 1.6 to 3 times too large."}, "notes": ["The gradients are for atoms at rest. Vzz is the tensor's principal value of largest size. A coupling is the size of eQVzz/h, for the isotope's tabulated quadrupole moment Q (Stone, IAEA, INDC(NDS)-0833, 2021). A site's number counts its element's sites in the structure's order.", "The gradients are those of the magnetic state, whose order, uneven filling of the orbitals or slight distortion can give a site a gradient or an asymmetry that the structure's symmetry forbids. Where it makes a site's atoms differ, the largest is given. An NQR line leaves out the hyperfine field of that order, which would split it.", "The remaining notes are on the crystal's structure and ground state.", "In our tests on oxides, the gap in r²SCAN with a U missed measured ones by 0.5 eV on average, and was about as often too wide as too narrow.", "r²SCAN+U can choose the wrong magnetic order, or give one to a crystal that really has none."], "caution": "Some of these results are doubtful; see the notes after them.", "structure": {"cell": {"a": 4.473, "c": 8.73}, "sites": [["Mn", "2a", 0, 0, 0], ["Ti", "2a", 0, 0, 0.331], ["Ge", "2a", 0, 0, 0.6661], ["O", "4c", 0.1888, 0.1888, 0.832], ["O", "4c", 0.1971, 0.1971, 0.5041], ["O", "4c", 0.1981, 0.1981, 0.164]], "relaxed_in": "r²SCAN+U (U = 1.7 eV on Mn and 1.4 eV on Ti)", "starting_structure": "a calculated one from the Alexandria database"}, "values": {"sites": {"Mn": {"Vzz_1e21_V_per_m2": -0.99, "asymmetry": 0.57, "Vzz_axis": "along c", "isotope": "55Mn", "quadrupole_coupling_size_MHz": 7.9, "highest_NQR_line_MHz": 2.24}, "Ti": {"Vzz_1e21_V_per_m2": -2.45, "asymmetry": 0.7, "isotope": "49Ti", "quadrupole_coupling_size_MHz": 14.6, "highest_NQR_line_MHz": 2.97}, "Ge": {"Vzz_1e21_V_per_m2": 3.0, "asymmetry": 0.97, "isotope": "73Ge", "quadrupole_coupling_size_MHz": 14.2, "highest_NQR_line_MHz": 2.18}, "O1": {"Vzz_1e21_V_per_m2": -9.25, "asymmetry": 0.49, "isotope": "17O", "quadrupole_coupling_size_MHz": 5.72, "highest_NQR_line_MHz": 1.65}, "O2": {"Vzz_1e21_V_per_m2": -9.13, "asymmetry": 0.99, "isotope": "17O", "quadrupole_coupling_size_MHz": 5.65, "highest_NQR_line_MHz": 1.5}, "O3": {"Vzz_1e21_V_per_m2": 8.58, "asymmetry": 0.95, "isotope": "17O", "quadrupole_coupling_size_MHz": 5.31, "highest_NQR_line_MHz": 1.42}}}, "ground_state": {"method": "r²SCAN+U", "program": "dft", "energy_above_hull_meV_per_atom": 22, "magnetic_order": "ferromagnetic", "kind_of_order_is_decided_in_this_method": false}, "notes_on_the_results": {"notes": ["By Löwdin's projections, Mn's d orbitals hold 4.92 electrons, and dxy + dx²−y² − (dxz + dyz)/2 − dz² is +0.03, with z along the axis of Vzz. These counts move charge from anions to cations, so they compare only between sites with like neighbours, and to about 0.03 electron. A positive imbalance makes Vzz more positive, but uneven p orbitals, which aren't counted, often outweigh it.", "Where the asymmetry is near 1, Vzz's sign and axis say little.", "The remaining notes are on the crystal's structure and ground state.", "The magnetic order is undecided, since the lowest states are too close to rank with confidence.", "The gap depends on the order: in r²SCAN+U and on the same k-points, another state, with opposed spins and no net moment, has a gap that is 0.47 eV wider."]}, "run_times": {"this_property": ["r²SCAN+U single point with electric field gradients (18 atoms, 216 k-points, spin-polarised): 61 s on 4 vCPUs (AMD EPYC).", "r²SCAN+U single point (18 atoms, 216 k-points, spin-polarised): 65 s on 4 vCPUs (AMD EPYC).", "Together these used 8.4 vCPU-minutes."]}}